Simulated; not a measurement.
{"formula": "Y2Pt2Au", "space_group": "P4/mbm", "property": "orbital make-up of the electronic states", "method": {"name": "r²SCAN, with Löwdin's projections of the states", "program": "our DFT code", "known_error": "In our tests on 61 crystals, our DFT code and VASP agreed within 0.05 eV on a centre and 1 point on a share nine times in ten, but another choice of orbitals often changes a share by 10 to 60% of itself, and typically moves a centre by 0.1 eV, or by 0.3 for an early metal's d and 0.7 for a metal's p."}, "notes": ["Our DFT code projects the states on free atoms' orbitals, made orthogonal by Löwdin's method, and our own script averages over energy, so counts and shares are approximate.", "A shell's centre is the mean energy of the middle 80% of its filled states, over all its element's atoms, and its marks are the means around their 10% and 90% points. Its count includes its share of the bonds, so a formally empty shell has one too.", "Energies are from the Fermi level, and states are counted down to −12 eV, or −17 for Y 4d. A shell may have gaps between its marks, so its centre is a mean and needn't be a level. Weight in a distant band can pull a mark far out, and the centre too.", "Densities of states are of both spins, and are converged to about 5%, except beside narrow peaks and in dips. Those at the Fermi level are averaged over about 0.1 eV, so beside a steep edge they take in its tail.", "The rest of the states lies in shells that aren't named, such as most elements' outer s, or in no orbital, as between the atoms. Most metals' empty p shells aren't projected on, so their neighbours' counts and shares take in part of that weight.", "The d shell of Y is wide enough to take in part of the neighbours' states, so its weight in the filled states and at the Fermi level can be too high.", "These states are calculated without spin–orbit coupling, which would split Au 5d and Pt 5d."], "values": {"filled_shells": {"Y 4d": {"electrons_per_atom": 2.0, "centre_eV": -3.23, "lower_mark_eV": -5.4, "upper_mark_eV": -0.5}, "Pt 5d": {"electrons_per_atom": 9.1, "centre_eV": -3.48, "lower_mark_eV": -5.0, "upper_mark_eV": -2.1}, "Au 5d": {"electrons_per_atom": 9.7, "centre_eV": -4.47, "lower_mark_eV": -5.3, "upper_mark_eV": -2.9}}, "states_at_the_fermi_level_per_eV_per_atom": 0.53, "mean_states_per_eV_per_atom_in_ranges_from_the_fermi_level": {"−1.5 to 0 eV": 0.36, "−0.3 to 0 eV": 0.38, "0 to 0.3 eV": 0.62, "0 to 1.5 eV": 0.62}, "shares_at_the_fermi_level_percent": {"Y 4d": 56, "Pt 5d": 11, "Au 5d": 2, "the rest": 31}, "states_at_the_fermi_level_per_eV_per_atom_of_its_element": {"Y 4d": 0.74, "Pt 5d": 0.14, "Au 5d": 0.061}}, "structure": {"cell": {"a": 7.601, "c": 3.672}, "sites": [["Y", "4g", 0.1702, 0.6702, 0], ["Pt", "4h", 0.3686, 0.8686, 0.5], ["Au", "2b", 0, 0, 0.5]], "relaxed_in": "r²SCAN", "starting_structure": "a calculated one from the Alexandria database"}, "ground_state": {"method": "r²SCAN", "program": "our DFT code", "energy_above_hull_meV_per_atom": 17, "magnetic_order": "none"}, "notes_on_the_results": {"notes": ["Within 1.5 eV of the Fermi level the density of states, per eV and atom and averaged over about 0.1 eV, is highest (0.74) at +0.50 eV. Within 1.5 eV of the Fermi level it is lowest (0.30) at the lower end of that range."]}, "run_times": {"this_property": ["Our DFT code, r²SCAN single point with density of states (10 atoms, 250 k-points, 1,458-point k-mesh for the density of states): 15 s on 16 vCPUs (AMD EPYC)."]}}